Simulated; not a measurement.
{"formula": "TaFeNi2", "space_group": "P4/mmm", "property": "magnetic ground state among collinear orders", "method": {"name": "r²SCAN", "program": "dft", "known_error": "On metals of V to Ni other than oxides and halides in our tests, it told rightly whether a magnet has a net moment or is an antiferromagnet in 82 of 96, made strong magnets' net moments 14% too large on average, and gave moments to 13 of 22 that have no magnetic order. Its competing phases and elements may have used any of our builds. Put on one zero, their energies agreed within 0.13 meV per atom in nine of ten, but about one magnetic run in fifty ended in another state."}, "notes": ["The moments are spins alone, and a site's is that within a sphere whose radius is about 0.4 of its atom's shortest bond.", "The values with spin–orbit coupling rest on a further run, with no atom moved and the spins started along c. All the others leave it out.", "Moments that are too large can reverse the polarisation's sign, as they do in iron.", "r²SCAN puts the magnetic metals Cr, Fe and Co too low in energy beside many of their compounds, so one that has been made can seem unstable, most of all where that element is among its competing phases.", "In our tests r²SCAN made most magnetic metals' net moments too large, a few by over half. A weak moment can be several times too large, and even a large one may not be real."], "caution": "Some of these results are doubtful; see the notes after them.", "structure": {"cell": {"a": 3.635, "c": 3.694}, "sites": [["Ta", "1a", 0, 0, 0], ["Fe", "1c", 0.5, 0.5, 0], ["Ni", "2e", 0, 0.5, 0.5]], "relaxed_in": "r²SCAN", "starting_structure": "a calculated one from the Alexandria database"}, "values": {"magnetic_order": "ferromagnetic", "kind_of_order_is_decided_in_this_method": true, "net_moment_μB_per_formula_unit": 0.93, "magnetisation_T": 0.22, "site_moments_μB": {"Ta": -0.36, "Fe": 1.89, "Ni": -0.16}, "spin_polarisation_at_fermi_level_percent": -92, "with_spin_orbit": {"sizes_of_spin_moments_μB": {"Ta": 0.35, "Fe": 1.89, "Ni": 0.16}, "net_spin_moment_μB_per_formula_unit": 0.94}, "without_it_on_the_same_k_points": {"sizes_of_spin_moments_μB": {"Ta": 0.36, "Fe": 1.89, "Ni": 0.16}, "net_spin_moment_μB_per_formula_unit": 0.92}, "list_of_orders": [{"order": "parallel spins", "energy_meV_per_magnetic_atom": 0}, {"order": "spins opposed in none of the Fe–Fe pairs at 3.64 Å and all at 3.69 Å", "energy_meV_per_magnetic_atom": 9.8}, {"order": "spins opposed in 1/4 of the Fe–Fe pairs at 3.64 Å and none at 3.69 Å", "energy_meV_per_magnetic_atom": 48}, {"order": "spins opposed in half of the Fe–Fe pairs at 3.64 Å and none at 3.69 Å", "energy_meV_per_magnetic_atom": 68}, {"order": "spins opposed in all of the Fe–Fe pairs at 3.64 Å and all at 3.69 Å", "energy_meV_per_magnetic_atom": 97}]}, "ground_state": {"method": "r²SCAN", "program": "dft", "energy_above_hull_meV_per_atom": 118}, "notes_on_the_results": {"notes": ["By their coarse meshes of k-points, the list's energies can be several meV off.", "The polarisation is averaged over about 0.1 eV, and is negative since it favours the minority spin.", "Another structure of this formula, one built by analogy with a form of TaCoNi₂, in space group Amm2, lies 23 meV per atom below the crystal.", "The opposed moments on Ta are too small to count in the order's name, and over 0.5 μB they would make it ferrimagnetic.", "This is the lowest state found from 13 collinear starts. The list's distances and energies, per Fe, are from rougher runs with fewer k-points, on the structure relaxed from parallel spins. With the two compared states relaxed and with the full k-points, the best other state lies 8.8 meV per Fe higher. The list leaves out further states, from +81 up."]}}